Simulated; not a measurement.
{"formula": "CdUO4", "space_group": "R-3m", "property": "relaxed structure and formation energy", "method": {"name": "r²SCAN", "program": "dft", "known_error": "On compounds of Pa to Cm in our tests, with or without rVV10, it missed over 50 measured formation enthalpies by 0.07 to 0.08 eV per atom and 147 volumes by 2.2% on average. Its competing phases and elements may have used any of our builds. Put on one zero, their energies agreed within 0.13 meV per atom in nine of ten, but about one magnetic run in fifty ended in another state."}, "notes": ["The values with spin–orbit coupling rest on a further run, with no atom moved. All the others leave it out. With Pa to Cm we haven't tested the coupling's effect on the formation energy against measurement, and it can differ much between functionals and between programs.", "The hull is built from a list of measured and predicted phases of these elements, in the same method. Most of those were relaxed by a learned potential and then loosely by DFT, which in a few left the potential's cell as it was.", "In our tests the cohesive energies of Th to Cm missed by up to 1 eV per atom.", "A label such as O1 counts that element's sites, in the structure's order.", "The formation energy is relative to hcp Cd, α-U and O₂ molecules.", "A real form can lie above another if it is made at high pressure or temperature. DFT can also misrank two forms, as r²SCAN puts rutile above anatase, and hcp Co above bcc.", "Uranium has no stable isotope, so this crystal is radioactive.", "Where empty 5f levels set the gap, that in r²SCAN can be far narrower than a hybrid functional's, and we haven't tested it against measurement.", "With spin–orbit coupling a gap in r²SCAN is usually too narrow, so it needn't be nearer the real one than the gap without."], "structure": {"cell": {"a": 3.851, "c": 17.637}, "sites": [["Cd", "3a", 0, 0, 0], ["U", "3b", 0, 0, 0.5], ["O", "6c", 0, 0, 0.1378], ["O", "6c", 0, 0, 0.3872]], "relaxed_in": "r²SCAN", "before_relaxation": {"source": "a measured one from the Crystallography Open Database", "space_group": "R-3m", "cell": {"a": 3.865, "c": 17.46}, "sites": [["Cd", "3a", 0, 0, 0], ["U", "3b", 0, 0, 0.5], ["O", "6c", 0, 0, 0.15], ["O", "6c", 0, 0, 0.387]]}}, "values": {"formation_energy_eV_per_atom": -2.641, "energy_above_hull_meV_per_atom": 17, "cohesive_energy_eV_per_atom": 5.62, "band_gap_eV": 2.26, "gap_is_direct": false, "least_direct_gap_eV": 2.5, "density_g_per_cm3": 9.12, "volume_Å3_per_atom": 12.58, "magnetic_order": "none", "formation_energy_with_spin_orbit_eV_per_atom": -2.674, "band_gap_with_spin_orbit_eV": 2.07, "least_direct_gap_with_spin_orbit_eV": 2.27, "dimensions_of_bonding": 3, "is_polar": false, "nearest_neighbours_Å": {"U–O": 1.99, "Cd–O": 2.42}, "neighbours": {"Cd": "8 O (6 at 2.42 and 2 at 2.43 Å) [CdO₈ cube]", "U": "8 O (2 at 1.99 and 6 at 2.28 Å, the nearest two 180° apart) [distorted UO₈ cube]", "O1": "3 U at 2.28 Å and 1 Cd at 2.43 Å", "O2": "1 U at 1.99 Å and 3 Cd at 2.42 Å"}, "shortest_distances_of_other_pairs_Å": {"Cd–U": 3.69, "Cd–Cd": 3.85, "U–U": 3.85}, "lowest_mixture_of_other_formulas": [{"formula": "Cd2UO5", "space_group": "C2/c", "share_of_atoms": 0.667, "formation_energy_eV_per_atom": -2.285, "structure_is_from": "the Materials Project"}, {"formula": "UO3", "space_group": "I4/mmm", "share_of_atoms": 0.333, "formation_energy_eV_per_atom": -3.24, "structure_is_from": "our own calculations"}], "energy_above_that_mixture_meV_per_atom": -37}, "measured": ["Measured at an unlisted temperature: a = 3.865 Å and c = 17.460 Å (Yamashita et al., Journal of Solid State Chemistry 37, 133, 1981; COD 1539974). The relaxed volume is 0.3% larger. In the measured cell, the relaxed fractional coordinates put every atom within 0.22 Å of its measured place.", "Measured on UCdO4 (Cmmm): volume 14.09 Å³/atom (diffraction)."], "notes_on_the_results": {"notes": ["DFT reaches this structure both by itself and after a learned potential has taken the relaxation's first steps. No distortion of lower symmetry was looked for, except any that an order of spins or orbitals brings, so the crystal may be unstable against one.", "Through its 8 O, Cd shares edges with 6 Cd and 6 U. Through its 8 O, U shares edges with 6 Cd and 6 U.", "The crystal lies 17 meV per atom above another structure of this formula, a measured one (COD 1539975) in space group Cmmm. That structure has a formation energy of −2.658 eV per atom and 14.2 Å³ per atom, and is listed with 6 atoms in its primitive cell. On its own mesh of k-points, that structure's gap is 2.2 eV in r²SCAN.", "The relaxed crystal is itself among the listed phases, one from the Materials Project, and the Materials Project or the COD lists a sample in its space group.", "No moments survive from a start with parallel spins.", "The band gap is indirect, from a point near k = (0, 0.26, 0.32) to the zone-boundary point k = (0, 0.5, 1). The least direct gap lies at a point near k = (0, 0.33, 0.35). Here k is in the reciprocal axes of the conventional cell."]}, "run_times": {"relaxation_and_ground_state": ["r²SCAN single point, 4 runs (6 atoms): from 4 s (108 k-points) to 8 s (108 k-points, spin-polarised) on 4 vCPUs (AMD EPYC), summing to 26 s.", "r²SCAN relaxation, 2 runs (6 atoms, 108 k-points): 14 s (6 steps) and 15 s (7 steps) on 4 vCPUs (AMD EPYC).", "r²SCAN single point with band energies, 3 runs (6 atoms, 108 k-points): from 5 s (bands at 11 k-points) to 7 s (bands at 27 k-points) on 4 vCPUs (AMD EPYC), summing to 19 s.", "r²SCAN+SOC single point with band energies (6 atoms, 108 k-points, bands at 12 k-points): 9 s on 4 vCPUs (AMD EPYC).", "r²SCAN+SOC single point with band energies (6 atoms, 108 k-points, with a search for the band edges over many further k-points): 5 s on 16 vCPUs (AMD EPYC).", "Together these used 6.9 vCPU-minutes."]}}